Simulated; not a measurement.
{"material": "Fm-3m VH₂(111) on I4/mmm TiAl₃(001)", "family": "joints between two conductors", "design": {"substrate": "TiAl3", "film": "VH2", "fit": 1}, "method": "One abrupt interface between two stoichiometric slabs in vacuum, at 0 K, with the film strained to the substrate. Each crystal was relaxed beforehand in r²SCAN+rVV10 in VASP. The learned potential PET-MAD ranked its faces and endings, and with D3 chose the arrangement, and but for a ferromagnet set the film's thinning and inner displacements and each slab's far face, which DFT holds as they are. r²SCAN+rVV10 in our DFT code (PAW, 480 eV, dipole correction) relaxed up to 6 Å on each side of the interface, and the same atoms of each slab alone, for up to three pairs of endings. The values are those of the pair with the highest work of separation less what its two cuts cost in the potential.", "check_against_measurements": {"summary": "The works were compared with published values for 30 pairs. The 6 pairs of solid elements, whose values rest on estimated surface energies, were 0.27 J/m² off (root mean square), but the 24 of a metal on a carbide, nitride or boride, mostly measured as liquid drops and then raised by 28% (the median by which the solid metals' calculated surface energies exceed their liquids' measured surface tensions), were 1.3 J/m² too high on average, and their differences hardly beat predicting none (1.15 against 1.26 J/m²). The work functions of 41 faces, nearly all of elements, were 0.31 eV off, and 0.11 eV too low on average. Works between other compounds, and the distance, are unchecked. About a fifth of the library was added after this comparison: most of its magnets, ordered alloys and semimetals, every crystal of over 24 atoms, and those with Pr, Nd or a noble gas.", "properties": {"work of separation": {"bar": "missed, with an error in a change of 1.18 J/m², against a bar of 0.45 and 1.44 for predicting no change", "least_change_taken_as_resolved": "1.45 J/m²"}, "contact potential": {"bar": "missed, with an error in a change of 0.41 eV, against a bar of 0.30 and 0.82 for predicting no change", "least_change_taken_as_resolved": "0.45 eV"}}}, "known_limit": "Where a line on other endings gives only their values, their warnings weren't printed. Such an ending may have a field, charge in its bands, next to no gap or rearranged atoms, as about half of those in a test of junctions did.", "warnings": ["Nothing tests whether the two crystals would react, or whether this interface could be grown. Other faces, endings or oxygen contents can give very different values."], "substrate": {"formula": "TiAl3", "space_group": "I4/mmm", "lattice_lengths_A": [3.816, 3.816, 8.548], "face": "(001)", "cells_in_the_ending": 1, "outer_planes_before_relaxing": "TiAl, Al₂ at 2.1 Å", "bare_work_function_eV": 4.34}, "film": {"formula": "VH2", "space_group": "Fm-3m", "lattice_lengths_A": [4.182, 4.182, 4.182], "face": "(111)", "cells_in_the_ending": 1, "outer_planes_before_relaxing": "H, V at 0.6 Å, H at 1.2 Å, H at 2.4 Å", "bare_work_function_eV": 4.51}, "fit": "15 cells of VH₂(111) on 8 of TiAl₃(001), with [31-4] along [110], in 116.5 Å² and 276 atoms; the film is strained by +3.2% and −0.7% in the plane and −0.7% along its normal", "values": {"work_of_separation_J_per_m2": 2.98, "shortest_distance_across_A": 1.84, "contact_potential_eV": 0.17}, "standard_errors": {}, "definitions": {"work_of_separation_J_per_m2": "The energy to part the interface into two relaxed slabs, with the film still strained.", "shortest_distance_across_A": "The shortest distance between an atom of the substrate and one of the film.", "contact_potential_eV": "The film's work function less the substrate's, on the bare faces that join."}, "search": ["the learned potential PET-MAD, with D3's dispersion, relaxed 32 placings of 2 pairs of endings, and has a work of separation of 3.21 J/m² for this one", "TiAl₃ ends, before relaxing and in one cell of its face, in TiAl, Al₂ at 2.1 Å", "VH₂ ends, before relaxing and in one cell of its face, in H, V at 0.6 Å, H at 1.2 Å, H at 2.4 Å"], "other_endings": ["in the same DFT with TiAl₃ ending in Al₂, TiAl at 2.1 Å, which ranks 0.74 J/m² behind: contact potential +0.27 eV and work of separation 2.22 J/m²"], "bonding": "shortest distance across 1.84 Å (H–Ti, the film's atom first); contacts within 1.17 times their covalent radii and 0.7 Å of both atoms' shortest: H–Ti 8.6 per nm² at 1.84–2.12 Å, V–Ti 1.7 per nm² at 2.54 Å, V–Al 4.3 per nm² at 2.63–2.78 Å", "structure": {"cell_A": [[7.631, 7.631, 0.0], [-7.631, 7.631, 0.0], [0.0, 0.0, 34.56]], "symbols": "Al Al Ti Al Al Al Ti Al Al Al Ti Al Al Al Ti Al Al Al Ti Al Al Al Ti Al Al Al Ti Al Al Al Ti Al Al Al Ti Al Al Al Ti Al Al Al Ti Al Al Al Ti Al Al Al Ti Al Al Al Ti Al Al Al Ti Al Al Al Ti Al Al Al Ti Al Al Al Ti Al Al Al Ti Al Al Al Ti Al Al Al Ti Al Al Al Ti Al Al Al Ti Al Al Al Ti Al H V H H V H H V H H V H H V H H V H H V H H V H H V H H V H H V H H V H H V H H V H H V H H V H H V H H V H H V H H V H H V H H V H H V H H V H H V H H V H H V H H V H H V H H V H H V H H V H H V H H V H H V H H V H H V H H V H H V H H V H H V H H V H H V H H V H H V H H V H H V H H V H H V H H V H H V H H V H H V H H V H H V H H V H H V H H V H H V H H V H", "substrate_atoms": 96, "positions_from_the_learned_potential_A": [[-1.91, 7.63, 6.92], [0.0, 5.72, 6.92], [0.0, 7.63, 8.96], [-1.91, 5.72, 9.02], [-0.0, 5.72, 11.1], [-1.91, 7.63, 11.1], [-1.91, 5.75, 13.22], [0.01, 7.64, 13.23], [-1.91, 7.7, 15.33], [-0.01, 5.79, 15.35], [-3.63, 3.97, 17.53], [-1.92, 5.99, 17.45], [-1.91, 11.45, 6.92], [0.0, 9.54, 6.92], [0.0, 11.45, 8.96], [-1.91, 9.54, 9.02], [-0.0, 9.54, 11.1], [-1.91, 11.45, 11.1], [-1.91, 9.54, 13.22], [0.01, 11.43, 13.23], [-1.91, 11.38, 15.33], [0.05, 9.54, 15.34], [-3.94, 7.74, 17.47], [-1.93, 9.54, 17.5], [1.91, 3.82, 6.92], [-3.82, 9.54, 6.92], [-3.81, 11.45, 8.96], [1.91, 1.91, 9.02], [-3.82, 9.54, 11.1], [1.91, 3.82, 11.1], [1.88, 1.91, 13.23], [3.8, 3.8, 13.23], [1.84, 3.82, 15.36], [-3.87, 9.54, 15.35], [7.46, 7.52, 17.5], [1.7, 1.91, 17.54], [1.91, 7.63, 6.92], [3.82, 5.72, 6.92], [3.82, 7.63, 8.96], [1.91, 5.72, 9.02], [3.82, 5.72, 11.1], [1.91, 7.63, 11.1], [1.91, 5.72, 13.23], [3.82, 7.61, 13.23], [1.97, 7.62, 15.38], [3.82, 5.65, 15.36], [-0.17, 3.92, 17.5], [1.9, 5.69, 17.4], [1.91, 11.45, 6.92], [3.82, 9.54, 6.92], [3.82, 11.45, 8.96], [1.91, 9.54, 9.02], [3.82, 9.54, 11.1], [1.91, 11.45, 11.1], [1.94, 9.54, 13.24], [-3.81, 3.83, 13.23], [1.96, 11.46, 15.38], [3.82, 9.54, 15.32], [0.12, 7.74, 17.46], [2.19, 9.54, 17.52], [-5.73, 7.63, 6.92], [-3.82, 5.72, 6.92], [-3.81, 7.63, 8.96], [1.91, 13.35, 9.02], [-3.82, 5.72, 11.1], [-5.72, 7.63, 11.1], [-5.72, 5.72, 13.23], [-3.83, 7.64, 13.23], [-5.79, 7.62, 15.36], [-3.81, 5.8, 15.36], [0.12, 11.33, 17.46], [-5.73, 5.76, 17.41], [5.72, 7.63, 6.92], [0.0, 13.36, 6.92], [0.0, 15.26, 8.96], [5.72, 5.72, 9.02], [-0.0, 13.35, 11.1], [5.72, 7.63, 11.1], [-1.91, 13.33, 13.22], [-0.01, 15.24, 13.22], [5.72, 7.56, 15.3], [-0.01, 13.29, 15.35], [3.69, 3.7, 17.48], [-1.92, 13.08, 17.45], [-1.91, 3.82, 6.92], [0.0, 1.91, 6.92], [0.0, 3.81, 8.96], [5.72, 9.54, 9.02], [-0.0, 1.91, 11.1], [-1.91, 3.82, 11.1], [5.72, 9.54, 13.22], [-0.01, 3.83, 13.22], [-1.91, 3.89, 15.31], [-0.0, 1.91, 15.31], [4.01, 7.47, 17.54], [5.72, 9.54, 17.1], [-0.78, 9.53, 27.64], [-1.62, 11.05, 26.89], [-2.45, 9.53, 26.39], [-1.63, 11.06, 25.15], [-2.45, 9.54, 24.56], [-0.74, 9.54, 23.98], [-2.48, 9.53, 22.75], [-0.77, 9.54, 22.16], [-1.58, 11.08, 21.58], [-0.84, 9.53, 20.38], [-1.64, 11.14, 19.75], [-2.35, 9.54, 19.29], [1.77, 8.0, 27.64], [0.92, 9.53, 26.89], [0.1, 8.0, 26.39], [0.92, 9.54, 25.15], [0.09, 8.01, 24.56], [1.8, 8.01, 23.98], [0.05, 8.01, 22.76], [1.77, 8.0, 22.21], [0.95, 9.53, 21.65], [1.69, 7.98, 20.43], [0.87, 9.54, 19.84], [0.11, 7.96, 19.28], [4.31, 6.48, 27.64], [3.46, 8.0, 26.89], [2.64, 6.48, 26.39], [3.46, 8.01, 25.15], [2.63, 6.49, 24.56], [4.35, 6.48, 23.98], [2.63, 6.48, 22.76], [4.34, 6.49, 22.19], [3.51, 8.01, 21.72], [4.32, 6.57, 20.42], [3.4, 8.07, 19.91], [2.72, 6.61, 19.06], [-3.32, 8.0, 27.64], [-4.17, 9.53, 26.89], [-4.99, 8.0, 26.39], [-4.17, 9.54, 25.15], [-5.0, 8.01, 24.56], [-3.28, 8.01, 23.98], [-5.0, 8.01, 22.75], [-3.29, 8.0, 22.15], [-4.11, 9.53, 21.57], [-3.33, 7.95, 20.36], [-4.06, 9.54, 19.7], [-4.83, 7.94, 19.15], [-0.78, 6.48, 27.64], [-1.62, 8.0, 26.89], [-2.45, 6.48, 26.39], [-1.63, 8.01, 25.15], [-2.45, 6.49, 24.56], [-0.74, 6.48, 23.98], [-2.46, 6.48, 22.75], [-0.75, 6.47, 22.16], [-1.58, 7.99, 21.58], [-0.76, 6.4, 20.38], [-1.63, 7.94, 19.75], [-2.39, 6.38, 19.25], [1.77, 4.95, 27.64], [0.92, 6.48, 26.89], [0.1, 4.95, 26.39], [0.92, 6.49, 25.15], [0.09, 4.96, 24.56], [1.8, 4.96, 23.98], [0.09, 4.95, 22.75], [1.81, 4.96, 22.17], [0.96, 6.48, 21.61], [1.84, 4.95, 20.37], [0.95, 6.42, 19.77], [0.11, 4.84, 19.16], [-3.32, 11.06, 27.64], [3.46, 4.95, 26.89], [2.64, 3.42, 26.39], [3.46, 4.96, 25.15], [2.63, 3.43, 24.56], [-3.28, 11.06, 23.98], [2.64, 3.43, 22.75], [-3.29, 11.07, 22.15], [3.51, 4.97, 21.59], [-3.33, 11.12, 20.36], [3.52, 5.08, 19.72], [2.8, 3.5, 19.15], [-5.87, 6.48, 27.64], [-6.71, 8.0, 26.89], [0.1, 14.11, 26.39], [-6.71, 8.01, 25.15], [0.09, 14.12, 24.56], [-5.83, 6.48, 23.98], [0.09, 14.12, 22.75], [-5.82, 6.48, 22.17], [-6.65, 8.01, 21.59], [-5.79, 6.49, 20.37], [-6.58, 8.05, 19.74], [0.11, 14.23, 19.16], [-3.32, 4.95, 27.64], [-4.17, 6.48, 26.89], [2.64, 12.58, 26.39], [-4.17, 6.49, 25.15], [2.63, 12.59, 24.56], [-3.28, 4.96, 23.98], [2.63, 12.59, 22.76], [-3.29, 4.95, 22.2], [-4.12, 6.47, 21.59], [-3.31, 4.87, 20.42], [-4.1, 6.36, 19.72], [2.73, 12.46, 19.06], [-0.78, 3.43, 27.64], [-1.62, 4.95, 26.89], [-2.45, 3.42, 26.39], [-1.63, 4.96, 25.15], [-2.45, 3.43, 24.56], [-0.74, 3.43, 23.98], [-2.44, 3.43, 22.76], [-0.73, 3.41, 22.15], [-1.57, 4.93, 21.62], [-0.71, 3.34, 20.36], [-1.61, 4.85, 19.81], [-2.58, 3.41, 19.12], [1.77, 1.9, 27.64], [0.92, 3.42, 26.89], [0.1, 1.9, 26.39], [0.92, 3.43, 25.15], [0.09, 1.91, 24.56], [1.8, 1.91, 23.98], [0.1, 1.9, 22.75], [1.82, 1.9, 22.17], [0.99, 3.43, 21.6], [1.89, 1.9, 20.38], [1.05, 3.39, 19.74], [0.17, 1.9, 19.09], [1.77, 11.06, 27.64], [0.92, 12.58, 26.89], [0.1, 11.06, 26.39], [0.92, 12.59, 25.15], [0.09, 11.06, 24.56], [1.8, 11.06, 23.98], [0.05, 11.06, 22.76], [1.77, 11.07, 22.21], [0.96, 12.59, 21.61], [1.69, 11.09, 20.43], [0.95, 12.65, 19.77], [0.11, 11.11, 19.28], [4.31, 9.53, 27.64], [3.46, 11.05, 26.89], [2.64, 9.53, 26.39], [3.46, 11.06, 25.15], [2.63, 9.54, 24.56], [4.35, 9.54, 23.98], [2.63, 9.53, 22.76], [4.37, 9.54, 22.21], [3.51, 11.05, 21.71], [4.35, 9.53, 20.43], [3.4, 11.0, 19.91], [2.57, 9.53, 19.34], [6.85, 8.0, 27.64], [-1.62, 1.9, 26.89], [5.18, 8.0, 26.39], [-1.63, 1.91, 25.15], [5.18, 8.01, 24.56], [6.89, 8.01, 23.98], [5.19, 8.01, 22.76], [6.9, 8.03, 22.15], [-1.57, 1.9, 21.55], [6.92, 8.09, 20.36], [-1.6, 1.9, 19.65], [5.05, 8.02, 19.12], [-0.78, 12.58, 27.64], [6.01, 6.48, 26.89], [-2.45, 12.58, 26.39], [6.01, 6.49, 25.15], [-2.45, 12.59, 24.56], [-0.74, 12.59, 23.98], [-2.46, 12.59, 22.75], [-0.75, 12.6, 22.16], [6.06, 6.5, 21.62], [-0.76, 12.67, 20.38], [6.03, 6.59, 19.81], [-2.39, 12.69, 19.25]], "relaxed_positions_A": [[-1.91, 7.63, 6.92], [0.0, 5.72, 6.92], [0.0, 7.63, 8.96], [-1.91, 5.72, 9.02], [-0.0, 5.72, 11.1], [-1.91, 7.63, 11.1], [-1.91, 5.74, 13.22], [0.01, 7.64, 13.23], [-1.91, 7.7, 15.31], [-0.03, 5.79, 15.34], [-3.64, 3.96, 17.56], [-1.94, 5.99, 17.49], [-1.91, 11.45, 6.92], [0.0, 9.54, 6.92], [0.0, 11.45, 8.96], [-1.91, 9.54, 9.02], [-0.0, 9.54, 11.1], [-1.91, 11.45, 11.1], [-1.91, 9.54, 13.21], [0.01, 11.43, 13.23], [-1.91, 11.38, 15.31], [0.02, 9.54, 15.35], [-3.93, 7.75, 17.48], [-1.94, 9.54, 17.52], [1.91, 3.82, 6.92], [-3.82, 9.54, 6.92], [-3.81, 11.45, 8.96], [1.91, 1.91, 9.02], [-3.82, 9.54, 11.1], [1.91, 3.82, 11.1], [1.88, 1.91, 13.22], [3.8, 3.8, 13.23], [1.85, 3.82, 15.34], [-3.87, 9.54, 15.35], [7.47, 7.51, 17.52], [1.71, 1.91, 17.53], [1.91, 7.63, 6.92], [3.82, 5.72, 6.92], [3.82, 7.63, 8.96], [1.91, 5.72, 9.02], [3.82, 5.72, 11.1], [1.91, 7.63, 11.1], [1.9, 5.73, 13.22], [3.82, 7.62, 13.23], [1.95, 7.62, 15.38], [3.82, 5.65, 15.35], [-0.16, 3.93, 17.52], [1.91, 5.67, 17.39], [1.91, 11.45, 6.92], [3.82, 9.54, 6.92], [3.82, 11.45, 8.96], [1.91, 9.54, 9.02], [3.82, 9.54, 11.1], [1.91, 11.45, 11.1], [1.93, 9.54, 13.24], [-3.81, 3.83, 13.23], [1.95, 11.45, 15.38], [3.81, 9.54, 15.3], [0.08, 7.73, 17.48], [2.14, 9.54, 17.56], [-5.73, 7.63, 6.92], [-3.82, 5.72, 6.92], [-3.81, 7.63, 8.96], [1.91, 13.35, 9.02], [-3.82, 5.72, 11.1], [-5.72, 7.63, 11.1], [-5.73, 5.72, 13.22], [-3.83, 7.64, 13.23], [-5.78, 7.62, 15.34], [-3.81, 5.79, 15.35], [0.08, 11.35, 17.48], [-5.72, 5.77, 17.39], [5.72, 7.63, 6.92], [0.0, 13.36, 6.92], [0.0, 15.26, 8.96], [5.72, 5.72, 9.02], [-0.0, 13.35, 11.1], [5.72, 7.63, 11.1], [-1.91, 13.33, 13.22], [-0.01, 15.24, 13.22], [5.72, 7.55, 15.31], [-0.03, 13.29, 15.34], [3.7, 3.69, 17.48], [-1.94, 13.09, 17.49], [-1.91, 3.82, 6.92], [0.0, 1.91, 6.92], [0.0, 3.81, 8.96], [5.72, 9.54, 9.02], [-0.0, 1.91, 11.1], [-1.91, 3.82, 11.1], [5.72, 9.54, 13.22], [-0.01, 3.83, 13.22], [-1.91, 3.9, 15.31], [0.01, 1.91, 15.29], [3.99, 7.48, 17.56], [5.72, 9.54, 17.08], [-0.76, 9.53, 27.69], [-1.6, 11.05, 26.94], [-2.42, 9.53, 26.43], [-1.6, 11.06, 25.2], [-2.43, 9.54, 24.6], [-0.72, 9.53, 24.03], [-2.46, 9.54, 22.79], [-0.75, 9.53, 22.22], [-1.56, 11.08, 21.63], [-0.86, 9.54, 20.43], [-1.62, 11.14, 19.8], [-2.33, 9.54, 19.36], [1.79, 8.0, 27.69], [0.94, 9.53, 26.94], [0.12, 8.0, 26.43], [0.94, 9.54, 25.2], [0.11, 8.01, 24.6], [1.83, 8.01, 24.03], [0.07, 8.0, 22.8], [1.78, 8.01, 22.26], [0.96, 9.53, 21.7], [1.7, 7.99, 20.46], [0.84, 9.53, 19.92], [0.11, 7.96, 19.3], [4.33, 6.48, 27.69], [3.49, 8.0, 26.94], [2.66, 6.48, 26.43], [3.48, 8.01, 25.2], [2.66, 6.48, 24.6], [4.37, 6.48, 24.03], [2.63, 6.48, 22.81], [4.34, 6.48, 22.24], [3.51, 8.02, 21.75], [4.34, 6.59, 20.46], [3.42, 8.08, 19.96], [2.77, 6.63, 19.06], [-3.3, 8.0, 27.69], [-4.15, 9.53, 26.94], [-4.97, 8.0, 26.43], [-4.15, 9.54, 25.2], [-4.98, 8.01, 24.6], [-3.26, 8.01, 24.03], [-4.99, 8.01, 22.79], [-3.28, 8.0, 22.19], [-4.1, 9.53, 21.6], [-3.31, 7.94, 20.4], [-4.04, 9.54, 19.75], [-4.81, 7.94, 19.17], [-0.76, 6.48, 27.69], [-1.6, 8.0, 26.94], [-2.42, 6.48, 26.43], [-1.6, 8.01, 25.2], [-2.43, 6.48, 24.6], [-0.72, 6.48, 24.03], [-2.45, 6.48, 22.8], [-0.74, 6.47, 22.22], [-1.56, 7.99, 21.63], [-0.73, 6.39, 20.42], [-1.62, 7.93, 19.8], [-2.36, 6.34, 19.32], [1.79, 4.95, 27.69], [0.94, 6.47, 26.94], [0.12, 4.95, 26.43], [0.94, 6.48, 25.2], [0.11, 4.96, 24.6], [1.83, 4.96, 24.03], [0.09, 4.94, 22.8], [1.8, 4.96, 22.22], [0.97, 6.48, 21.64], [1.85, 4.94, 20.38], [1.0, 6.44, 19.81], [0.13, 4.84, 19.19], [-3.3, 11.06, 27.69], [3.49, 4.95, 26.94], [2.66, 3.42, 26.43], [3.48, 4.96, 25.2], [2.66, 3.43, 24.6], [-3.26, 11.06, 24.03], [2.64, 3.43, 22.79], [-3.28, 11.07, 22.19], [3.52, 4.97, 21.63], [-3.31, 11.13, 20.4], [3.57, 5.09, 19.78], [2.82, 3.5, 19.17], [-5.84, 6.48, 27.69], [-6.69, 8.0, 26.94], [0.12, 14.11, 26.43], [-6.69, 8.01, 25.2], [0.11, 14.11, 24.6], [-5.8, 6.48, 24.03], [0.09, 14.13, 22.8], [-5.83, 6.47, 22.22], [-6.64, 8.02, 21.63], [-5.78, 6.5, 20.38], [-6.58, 8.06, 19.79], [0.13, 14.23, 19.19], [-3.3, 4.95, 27.69], [-4.15, 6.47, 26.94], [2.66, 12.58, 26.43], [-4.15, 6.48, 25.2], [2.66, 12.59, 24.6], [-3.26, 4.96, 24.03], [2.63, 12.59, 22.81], [-3.29, 4.95, 22.24], [-4.12, 6.47, 21.63], [-3.29, 4.85, 20.46], [-4.06, 6.35, 19.78], [2.77, 12.44, 19.06], [-0.76, 3.42, 27.69], [-1.6, 4.95, 26.94], [-2.42, 3.42, 26.43], [-1.6, 4.96, 25.2], [-2.43, 3.43, 24.6], [-0.72, 3.43, 24.03], [-2.44, 3.43, 22.81], [-0.74, 3.41, 22.2], [-1.57, 4.94, 21.68], [-0.7, 3.32, 20.4], [-1.57, 4.83, 19.89], [-2.57, 3.41, 19.13], [1.79, 1.9, 27.69], [0.94, 3.42, 26.94], [0.12, 1.9, 26.43], [0.94, 3.43, 25.2], [0.11, 1.9, 24.6], [1.83, 1.9, 24.03], [0.1, 1.9, 22.79], [1.82, 1.9, 22.21], [0.99, 3.42, 21.63], [1.89, 1.9, 20.4], [1.06, 3.38, 19.79], [0.16, 1.9, 19.03], [1.79, 11.06, 27.69], [0.94, 12.58, 26.94], [0.12, 11.05, 26.43], [0.94, 12.59, 25.2], [0.11, 11.06, 24.6], [1.83, 11.06, 24.03], [0.07, 11.07, 22.8], [1.78, 11.06, 22.26], [0.97, 12.59, 21.64], [1.7, 11.08, 20.46], [1.0, 12.63, 19.81], [0.11, 11.11, 19.3], [4.33, 9.53, 27.69], [3.49, 11.05, 26.94], [2.66, 9.53, 26.43], [3.48, 11.06, 25.2], [2.66, 9.54, 24.6], [4.37, 9.53, 24.03], [2.64, 9.54, 22.81], [4.37, 9.53, 22.26], [3.51, 11.05, 21.75], [4.35, 9.53, 20.45], [3.42, 10.99, 19.96], [2.53, 9.53, 19.41], [6.88, 8.0, 27.69], [-1.6, 1.9, 26.94], [5.21, 8.0, 26.43], [-1.6, 1.9, 25.2], [5.2, 8.01, 24.6], [6.91, 8.01, 24.03], [5.19, 8.01, 22.81], [6.9, 8.03, 22.2], [-1.57, 1.9, 21.59], [6.93, 8.12, 20.4], [-1.61, 1.9, 19.7], [5.06, 8.03, 19.14], [-0.76, 12.58, 27.69], [6.03, 6.47, 26.94], [-2.42, 12.58, 26.43], [6.03, 6.48, 25.2], [-2.43, 12.59, 24.6], [-0.72, 12.59, 24.03], [-2.45, 12.59, 22.8], [-0.74, 12.6, 22.22], [6.06, 6.5, 21.68], [-0.73, 12.68, 20.42], [6.06, 6.61, 19.89], [-2.36, 12.73, 19.32]], "largest_force_eV_per_A": 0.038}, "run_times": ["structure search with the learned potential PET-MAD and D3 (276 atoms): 591 s on 16 vCPUs (AMD EPYC).", "r²SCAN+rVV10 relaxation of a slab in our DFT code, 5 runs (96 to 276 atoms): 93 to 279 s each on 16 vCPUs (AMD EPYC, Intel Xeon).", "r²SCAN+rVV10 single point of a slab in our DFT code, 2 runs (276 atoms): 259 to 357 s each on 60 vCPUs (AMD EPYC).", "r²SCAN+rVV10 single point of a slab in our DFT code, 3 runs (96 to 180 atoms): 36 to 128 s each on 16 vCPUs (AMD EPYC, Intel Xeon)."]}